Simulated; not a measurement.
{"formula": "CaHfCu4Al2", "space_group": "P-6m2", "property": "Bader charges", "method": {"name": "r²SCAN, with Bader's analysis of the density", "program": "our DFT code", "known_error": "In our tests on over 100 crystals, our DFT code's and VASP's mean charges of an element differed by 0.01 e in the median, and by about 0.3 e at most, in perchlorates, where our DFT code's match a calculation with all the electrons."}, "notes": ["Sites are numbered by element in the order of the structure's list, and are given only where an element's atoms differ by 0.05 e or more.", "A Bader charge is not an oxidation state: in a salt it's usually smaller, and in an alloy it also counts how the atoms share the space.", "Our own script averages the atoms' charges, and gives any maximum of the density on a bond between two like atoms of a non-metal or metalloid to those atoms.", "Electrons between the atoms, as in an electride, count as an atom's unless the density has a maximum there.", "The values leave out spin–orbit coupling."], "structure": {"cell": {"a": 4.231, "c": 8.504}, "sites": [["Ca", "1a", 0, 0, 0], ["Hf", "1d", "1/3", "2/3", 0.5], ["Cu", "2g", 0, 0, 0.3464], ["Cu", "2h", "1/3", "2/3", 0.1931], ["Al", "2i", "2/3", "1/3", 0.2902]], "relaxed_in": "r²SCAN", "starting_structure": "a calculated one from the Open Quantum Materials Database"}, "values": {"mean_charges_e": {"Ca": 1.36, "Hf": 1.54, "Cu": -1.28, "Al": 1.11}, "charges_of_unlike_sites_e": {"Cu1": -1.4, "Cu2": -1.16}, "mean_basin_volumes_Å3": {"Ca": 13.7, "Hf": 14.1, "Cu": 20.1, "Al": 11.7}}, "ground_state": {"method": "r²SCAN", "program": "our DFT code", "energy_above_hull_meV_per_atom": 50, "magnetic_order": "none"}, "run_times": {"this_property": ["Our DFT code, r²SCAN single point with Bader charges (8 atoms, 864 k-points): 40 s on 4 vCPUs (AMD EPYC)."]}}